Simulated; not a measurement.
{"formula": "BaInGaF6", "space_group": "P3m1", "property": "point defect", "of": {"defect": "F vacancy", "site": ["F", "3d", 0.5093, 0.4907, 0.9032]}, "method": {"name": "HSE06 supercell at one k-point, with the atoms held where r²SCAN left them after a search in PBEsol, and corrected for its size", "program": "VASP 6.6.1, with our DFT code for the band gap and the permittivities, and pydefect 0.10.1 for the correction", "known_error": "Seven anion vacancies' levels were 0.5 eV from measured ones on average; it binds localised holes less deeply than our study in r²SCAN, by up to 2 eV in the widest gaps."}, "notes": ["The remaining notes are on the crystal's structure and ground state.", "The gap of a halide in r²SCAN is typically 25 to 35% too narrow, by our tests."], "caution": "Some of these results are doubtful; see the notes after them.", "values": {"host_band_gap_eV": 4.81, "stable_charges": [1, -1], "transition_levels": [{"charges": "+1/-1", "above_valence_band_eV": 2.51, "below_conduction_band_eV": 2.3}]}, "structure": {"cell": {"a": 5.736, "c": 4.709}, "sites": [["Ba", "1a", 0, 0, 0], ["In", "1b", "1/3", "2/3", 0.4682], ["Ga", "1c", "2/3", "1/3", 0.6732], ["F", "3d", 0.5093, 0.4907, 0.9032], ["F", "3d", 0.8302, 0.1698, 0.4653]], "relaxed_in": "r²SCAN", "starting_structure": "a calculated one from the Alexandria database"}, "ground_state": {"method": "r²SCAN", "program": "our DFT code", "energy_above_hull_meV_per_atom": 43, "magnetic_order": "none"}, "notes_on_the_results": {"notes": ["Charges from +1 to −1 were calculated, in a supercell of 54 atoms whose images lie 9.9 Å apart. There, at one mean-value k-point, away from Γ, VASP relaxed six defect structures with PBEsol, and then, with r²SCAN, the best at each charge that the defect held. A relaxation stops, often at its first step in the second functional, once it is predicted to gain under 4 meV more in the first or 8 meV in the second, and that gain is counted. One that runs out of steps may have up to 50 meV left. The size correction (after Kumagai and Oba) uses a static permittivity of 19 to 29 by axis. Of two sites it is on the one that is lowest at a charge of +1, by 0.13 eV in PBEsol. Its other charges were started only there, and on another site its levels may differ.", "VASP then ran HSE06 on four of the defect's structures and on the perfect cell, with the atoms held. Those are the states that were stable in r²SCAN or might become so, and the hybrid hasn't tested any other charge. The valence-band top is the perfect cell's highest level, moved by r²SCAN's step from its k-point to the true top, and the gap of 4.8 eV is HSE06's by our DFT code.", "As the Fermi level rises through the gap, the defect's charge goes from +1 to −1. (+1/−1) lies 2.51 eV above the valence-band top and 2.30 eV below the conduction-band bottom. It takes more than one electron at once (negative U), and there the charge 0 lies 0.39 eV higher.", "Counting from the valence-band top, the study from r²SCAN's energies, in the same gap, has (+1/0) unsettled at 2.27 eV; (0/−1) at 2.54 eV. That study's energy at a charge of 0 isn't plain r²SCAN's, whose self-interaction tends to spread a carrier. The trapped hole's energy is taken from its orbital, as calculated in the same structure without that carrier.", "At a charge of +1, its nearest Ga (at first 1.90 Å away) moves about 0.15 Å outwards. At a charge of −1, its nearest Ga (at first 1.90 Å away) moves about 0.5 Å inwards.", "With self-interaction taken out, the study in r²SCAN traps a hole 2.54 eV from the valence-band top, at a charge of 0. Methods can differ by half an eV or more on such a carrier, even on one structure.", "HSE06 often makes so wide a gap too narrow, by a few tenths of an eV or, in the widest, by over 2 eV, so levels may lie further from one edge or both than is given, and one just inside the true gap may be missed."]}, "run_times": {"this_property": ["Our DFT code, r²SCAN single point (9 atoms, 80 k-points): 8 s on 4 vCPUs (Intel Xeon).", "Our DFT code, HSE06 single point (9 atoms, 48 k-points): 15 s on 16 vCPUs (Intel Xeon).", "Our DFT code, r²SCAN single point with band energies (9 atoms, 150 k-points, bands at 4 k-points): 9 s on 4 vCPUs (Intel Xeon).", "Our DFT code, r²SCAN DFPT Γ-point phonons, permittivity and Born charges with their ground state (9 atoms, 80 k-points, further k-points of its own for the field's response): 34 s on 16 vCPUs (Intel Xeon).", "pydefect, finite-size charge corrections, 11 runs: 2 to 3 s each on 4 vCPUs, summing to 23 s.", "Its runs, timed or not, include those on the perfect crystal, and the semilocal search for the defect's structures."]}}